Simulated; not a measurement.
{"formula": "V2BC", "space_group": "Cmcm", "property": "Bader charges", "method": {"name": "r²SCAN, with Bader's analysis of the density", "program": "our DFT code", "known_error": "In our tests on over 100 crystals, our DFT code's and VASP's mean charges of an element differed by 0.01 e in the median, and by about 0.3 e at most, in perchlorates, where our DFT code's match a calculation with all the electrons."}, "notes": ["Sites are numbered by element in the order of the structure's list, and are given only where an element's atoms differ by 0.05 e or more.", "A Bader charge is not an oxidation state: in a salt it's usually smaller, and in an alloy it also counts how the atoms share the space.", "Our own script averages the atoms' charges, and gives any maximum of the density on a bond between two like atoms of a non-metal or metalloid to those atoms.", "Electrons between the atoms, as in an electride, count as an atom's unless the density has a maximum there."], "values": {"mean_charges_e": {"V": 1.38, "B": -1.04, "C": -1.72}, "charges_of_unlike_sites_e": {"V1": 1.26, "V2": 1.51}, "mean_basin_volumes_Å3": {"V": 8.2, "B": 9.3, "C": 10.6}}, "structure": {"cell": {"a": 2.988, "b": 16.55, "c": 2.942}, "sites": [["V", "4c", 0, 0.0715, 0.25], ["V", "4c", 0, 0.309, 0.25], ["B", "4c", 0, 0.4702, 0.25], ["C", "4c", 0, 0.189, 0.25]], "relaxed_in": "r²SCAN", "starting_structure": "a calculated one from the Alexandria database"}, "ground_state": {"method": "r²SCAN", "program": "our DFT code", "energy_above_hull_meV_per_atom": 46, "magnetic_order": "none"}, "run_times": {"this_property": ["Our DFT code, r²SCAN single point with Bader charges (8 atoms, 1,152 k-points): 17 s on 4 vCPUs (AMD EPYC)."]}}